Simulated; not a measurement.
{"formula": "InOF", "space_group": "Fddd", "property": "refractive index and optical absorption", "method": {"name": "r²SCAN by independent particles, moved to HSE06's gap, without excitons, local fields, phonons or spin–orbit coupling", "program": "dft", "known_error": "In our tests on 54 crystals with direct gaps over 1.2 eV, it missed the refractive index measured below the gap by 3% on average, while Abbe numbers were about a quarter too high, and absorption near the edge was often only half the measured."}, "notes": ["The onsets share the error of HSE06's gap. In our tests on 31 oxides and halides of Zn, Cd, Ga, In, Ge, Sn or Sb, HSE06's gap was nearly always narrower than the measured one, by 0.55 eV on average.", "The remaining notes are on the crystal's structure and ground state.", "The gap of an oxide of Zn, Cd, In or tetravalent Sn in r²SCAN is often half the real one."], "values": {"refractive_index_at_long_wavelengths": 1.8, "electronic_permittivity": 3.25, "refractive_index_at_589_nm": 1.84, "refractive_index_at_589_nm_by_polarisation": {"along a": 1.82, "along b": 1.85, "along c": 1.84}, "birefringence_at_long_wavelengths": 0.022, "birefringence_at_589_nm": 0.026, "abbe_number": 29, "onset_of_direct_absorption_at_1_per_μm_eV": 3.44, "onset_above_band_gap_eV": 0.32, "onset_of_direct_absorption_at_10_per_μm_eV": 4.85, "direct_absorption_at_589_nm_per_μm": 0, "efficiency_of_an_ideal_solar_cell_0.5_μm_thick_by_direct_absorption_percent": 2.0}, "structure": {"origin_choice": 2, "cell": {"a": 7.06, "b": 8.392, "c": 10.225}, "sites": [["In", "16f", 0.125, 0.4246, 0.125], ["O", "16g", 0.125, 0.125, 0.4884], ["F", "16c", 0, 0, 0]], "relaxed_in": "r²SCAN", "starting_structure": "a measured one from the Crystallography Open Database"}, "ground_state": {"method": "r²SCAN", "program": "dft", "energy_above_hull_meV_per_atom": 0, "magnetic_order": "none"}, "notes_on_the_results": {"notes": ["Every transition is moved up by 0.97 eV, which makes the least direct gap 3.11 eV, as in HSE06. That is also its band gap.", "The transition across r²SCAN's least direct gap, at Γ, is weak: its Kane energy 2|p|²/m is 0.87 eV, as a mean over polarisations (0.00 along a, 2.6 along b and 0.00 along c). The first transition at that point whose mean Kane energy is 1 eV or more lies 1.15 eV higher.", "Direct absorption that is under 1 per μm, but can still matter in a thick piece, begins at the least direct gap of 3.11 eV.", "Some polarisation reaches 1 per μm at 3.15 eV, and at 4.28 eV all of them do, a spread of 1.14 eV. By axis, it is first reached at 3.65 eV along a, 3.15 eV along b and 4.28 eV along c.", "Up to 10 eV, the mean ε₂, smoothed, has peaks of 1.8 at 7.1 eV and 2.2 at 8.8 eV.", "Sunlight (AM1.5G) offers 1.3 mA/cm² above the band gap of 3.11 eV, of which a film 500 nm thick on a mirror, with no reflection at its front, absorbs 0.8. With only the radiative loss of a perfect absorber with that gap, a film's efficiency would be 2.0%."]}, "run_times": {"this_property": ["HSE06 single point with band energies (12 atoms, 75 k-points, bands at 1 k-point): 23 s on 16 vCPUs (AMD EPYC).", "r²SCAN single point with independent-particle optics, 2 runs (12 atoms, 5×5×5 k-mesh): 9 s (1 k-point for the optics, 18 empty bands) and 2.2 min (35 empty bands) on 4 vCPUs (Intel Xeon).", "Together these used 16 vCPU-minutes."]}}